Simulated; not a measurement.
{"formula": "Sr2PbMnBr8", "space_group": "P2/m", "property": "relaxed structure and formation energy", "method": {"name": "r²SCAN+U+rVV10 (U = 1.7 eV on Mn)", "program": "dft", "known_error": "On oxides and halides with a U in our tests, it missed measured formation enthalpies by 0.03 eV per atom and volumes by 2% on average. Its competing phases and elements may have used any of our builds. Put on one zero, their energies agreed within 0.13 meV per atom in nine of ten, but about one magnetic run in fifty ended in another state."}, "notes": ["A learned potential took the relaxation's first steps, and DFT finished it. No distortion of lower symmetry was looked for, except any that an order of spins or orbitals brings, so the crystal may be unstable against one.", "The values with spin–orbit coupling rest on a further run, with no atom moved and the spins started along c. All the others leave it out. In our tests on four compounds of Pb, formation energies lay 0.12 eV per atom below measured enthalpies on average without the coupling, and 0.03 below with it.", "The hull is built from a list of measured and predicted phases of these elements, in the same method. Most of those were relaxed by a learned potential and then loosely by DFT, which in a few left the potential's cell as it was.", "The energies of the metals with a U, and of O₂, F₂ and Cl₂, each have a shift that is fitted to measured formation enthalpies.", "A label such as Br1 counts that element's sites, in the structure's order.", "Our list of phases has no other structure of this formula, so none was compared.", "Its gap is called direct or indirect in the zone of the magnetic cell, which is twice as large as the crystal's primitive cell and folds its bands.", "In our tests on five chlorides and bromides, the gap in r²SCAN with a U was up to 1.5 eV too narrow.", "With spin–orbit coupling a gap in r²SCAN+U+rVV10 is usually too narrow, so it needn't be nearer the real one than the gap without.", "r²SCAN+U+rVV10 can choose the wrong magnetic order, or give one to a crystal that really has none."], "structure": {"cell": {"a": 6.623, "b": 8.839, "c": 6.945, "beta": 89.85}, "sites": [["Sr", "2i", 0, 0.26, 0], ["Pb", "1g", 0.5, 0, 0.5], ["Mn", "1h", 0.5, 0.5, 0.5], ["Br", "2m", 0.252, 0, 0.8587], ["Br", "2n", 0.2692, 0.5, 0.8264], ["Br", "4o", 0.2654, 0.2749, 0.358]], "relaxed_in": "r²SCAN+U+rVV10 (U = 1.7 eV on Mn)", "before_relaxation": {"source": "a calculated one from the Alexandria database", "space_group": "P2/m", "cell": {"a": 6.767, "b": 8.968, "c": 7.077, "beta": 90.06}, "sites": [["Sr", "2i", 0, 0.261, 0], ["Pb", "1g", 0.5, 0, 0.5], ["Mn", "1h", 0.5, 0.5, 0.5], ["Br", "2m", 0.2375, 0, 0.8462], ["Br", "2n", 0.2548, 0.5, 0.8152], ["Br", "4o", 0.2805, 0.2777, 0.3484]]}}, "values": {"formation_energy_eV_per_atom": -1.727, "energy_above_hull_meV_per_atom": 64, "band_gap_eV": 3.75, "gap_is_direct": false, "least_direct_gap_eV": 3.79, "density_g_per_cm3": 4.4, "volume_Å3_per_atom": 33.88, "magnetic_order": "antiferromagnetic", "kind_of_order_is_decided_in_this_method": true, "net_moment_μB_per_formula_unit": 0.0, "formation_energy_with_spin_orbit_eV_per_atom": -1.7, "band_gap_with_spin_orbit_eV": 3.17, "dimensions_of_bonding": 3, "is_polar": false, "nearest_neighbours_Å": {"Mn–Br": 2.71, "Pb–Br": 2.98, "Sr–Br": 3.0}, "neighbours": {"Sr": "6 Br (2 at 3.00, 2 at 3.02 and 2 at 3.05 Å) [SrBr₆ octahedron, angles 80 to 95°]", "Pb": "6 Br (2 at 2.98 and 4 at 3.05 Å) [PbBr₆ octahedron, angles 74 to 106°]", "Mn": "6 Br (4 at 2.71 and 2 at 2.73 Å) [MnBr₆ octahedron, angles 86 to 94°]", "Br1": "1 Pb at 2.98 Å and 2 Sr at 3.00 Å", "Br2": "1 Mn at 2.73 Å and 2 Sr at 3.02 Å", "Br3": "1 Mn at 2.71 Å, 1 Pb at 3.05 Å and 1 Sr at 3.05 Å"}, "lowest_mixture_of_other_formulas": [{"formula": "Sr2MnBr6", "space_group": "P2_1/c", "share_of_atoms": 0.75, "formation_energy_eV_per_atom": -2.037, "structure_is_from": "Alexandria"}, {"formula": "PbBr2", "space_group": "Pnma", "share_of_atoms": 0.25, "formation_energy_eV_per_atom": -1.055, "structure_is_from": "the Materials Project"}], "energy_above_that_mixture_meV_per_atom": 64}, "notes_on_the_results": {"notes": ["The lowest orders that were compared lie within 1 meV per magnetic atom of each other, so in this method the crystal would order only below about 10 K, if at all, unless other pairs of spins couple more strongly.", "Through its 6 Br, Sr shares edges with 2 Sr, and corners with 4 Pb and 4 Mn. Through its 6 Br, Pb shares edges with 2 Mn, and corners with 8 Sr. Through its 6 Br, Mn shares edges with 2 Pb, and corners with 8 Sr.", "The formation energy is relative to fcc Sr (ferromagnetic in r²SCAN+rVV10, unlike the real metal; the moments lower that metal by about 8 meV per Sr atom), fcc Pb, Mn's fitted energy and solid Br₂.", "Occupations of the d shells' natural orbitals, out of 1 for each spin, with U = 1.7 eV on Mn: Mn, majority 1.00 × 5 and minority 0.09 × 2, 0.02 × 3."]}, "run_times": {"relaxation_and_ground_state": ["The learned potential PET-OMat, first guess at the structure, which DFT may not use (12 atoms): 8 s on 4 vCPUs (AMD EPYC).", "r²SCAN+U+rVV10 single point, 5 runs (12 atoms, spin-polarised): from 26 s (24 k-points, light settings) to 33 s (32 k-points, light settings) on 4 vCPUs (Intel Xeon), summing to 2.5 min.", "r²SCAN+U+rVV10 single point, 10 runs (spin-polarised): from 12 s (24 atoms, 12 k-points, light settings) to 28 s (12 atoms, 96 k-points) on 16 vCPUs, summing to 2.9 min.", "r²SCAN+U+rVV10 relaxation (12 atoms, 24 k-points, spin-polarised, 5 steps): 21 s on 16 vCPUs (Intel Xeon).", "r²SCAN+U+rVV10 single point with band energies, 3 runs (24 atoms, spin-polarised): from 38 s (8 k-points, bands at 12 k-points) to 86 s (54 k-points, bands at 53 k-points) on 16 vCPUs, summing to 3.0 min.", "r²SCAN+U+rVV10+SOC single point with band energies, 2 runs (24 atoms, 8 k-points): 74 s (with a search for the band edges over many further k-points) and 80 s (bands at 12 k-points) on 16 vCPUs (Intel Xeon).", "Together these used 2.5 vCPU-hours."]}}